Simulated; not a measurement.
{"material": "amorphous Ca₀.₆Al₀.₄O₁.₂ on 4H-SiC", "family": "amorphous insulators on GaN and silicon carbide", "design": {"channel": "4H-SiC", "host": "Ca", "guest": "Al", "share": 0.4, "nitrogen": 0}, "what": "one cell of amorphous Ca₀.₆Al₀.₄O₁.₂", "formula": "Al22Ca33O66", "method": "Quenched from the melt with the learned potential PET-MAD, which also gave the vibrations, and relaxed with its cell in r²SCAN (our DFT code). The gap with vibrations is from one snapshot, so its difference from the gap at rest is noisy. A gap is at Γ. It passes over one filled level for every 20 anions, and up to as many empty ones that are spread over fewer than ten atoms. Our DFT code is version 0.2.0, and VASP is version 6.6.1, in our patched build r10. PET-MAD gives forces in two ways, as the gradient of its energy and by a quicker direct prediction, which needn't agree with it. This cell was quenched with the gradient, and the glasses in the method's own check against measurements with the direct forces. The optical permittivity is from r²SCAN in VASP.", "check_against_measurements": {"summary": "Barriers for holes were compared with 18 photoemission values from three groups, mostly of simple oxides on GaN. A change of insulator within one group's values was 0.63 eV off, against 1.03 eV for predicting no change, but among the metal oxides alone it was hardly better than predicting no change. Barriers for electrons failed the same check (1.6 eV off, no better than no change), and oxynitrides, the interface's own dipole and the other properties are unchecked.", "properties": {"barrier for holes": {"bar": "missed, with an error in a change of 0.63 eV, where 0.5 was allowed and predicting no change gives 1.03", "least_change_taken_as_resolved": "0.65 eV"}}, "failed": {"barrier for electrons": "an error in a change of 1.63 eV, against a bar of 0.50 and 1.60 for predicting no change"}}, "known_limit": "Against 12 measured cases on GaN and SiC, ten of this method's conduction edges were within about 0.8 eV, as often high as low. MgO's was about 3 eV too low, and that of an oxide of Al and Ti 1.5 eV too high. So a change in the barrier for electrons between insulators was no better than predicting none.", "caveats": ["By our own rule, a cell is partly crystallised if its cations' strongest Bragg peak is over half a perfect crystal's. Glassy ones have 0.15 to 0.4 of it, and some lie between.", "The hybrid's gaps of these glasses can miss those of real films by about 2 eV either way. Silica's is 9.9 eV against a measured 8.9 (Afanas'ev and Stesmans, 2000), and MgO's barriers on GaN are 2.3 eV for holes and 0.1 for electrons, against a measured 1.2 and 2.8 (Supardan and colleagues, 2019)."], "quench_ps": 13.8, "partly_crystallised": false, "density_g_cm3": 2.883, "optical_permittivity_zz": 2.963, "gap_ev": {"r2scan": 3.599, "hse06": 4.573, "dielectric_dependent_pbe0": 6.083, "dielectric_dependent_pbe0_with_vibrations": 5.904}, "cations": {"Al": {"anions_around": 4.045, "median_bond_angstrom": 1.766}, "Ca": {"anions_around": 5.455, "median_bond_angstrom": 2.383}}, "largest_force_left_ev_angstrom": 0.02, "structure_from_learned_potential": {"lattice_angstrom": [[11.972, 0.0, 0.0], [0.0, 11.972, 0.0], [0.0, 0.0, 11.972]], "sites_fractional": [["O", 0.8384, 0.5686, 0.1606], ["Al", 0.4138, 0.3302, 0.3316], ["O", 0.578, 0.8494, 0.6154], ["O", 0.0325, 0.8898, 0.9857], ["Al", 0.5207, 0.2673, 0.5688], ["O", 0.4228, 0.9773, 0.8131], ["Al", 0.1062, 0.2026, 0.2075], ["Ca", 0.3675, 0.8512, 0.046], ["O", 0.9298, 0.8912, 0.4255], ["Al", 0.3031, 0.6322, 0.9471], ["Ca", 0.1842, 0.4371, 0.3512], ["O", 0.3884, 0.6575, 0.0675], ["O", 0.4515, 0.3529, 0.9885], ["Ca", 0.8644, 0.9519, 0.7895], ["O", 0.9382, 0.5275, 0.958], ["O", 0.2538, 0.0012, 0.0079], ["O", 0.9254, 0.9447, 0.1815], ["O", 0.825, 0.2989, 0.9993], ["Ca", 0.9052, 0.2317, 0.3542], ["Ca", 0.959, 0.1638, 0.9681], ["O", 0.4046, 0.6004, 0.8419], ["O", 0.9988, 0.0939, 0.7911], ["O", 0.8323, 0.3575, 0.4818], ["O", 0.6719, 0.5139, 0.903], ["O", 0.8788, 0.5387, 0.7077], ["Al", 0.2986, 0.2231, 0.7216], ["Ca", 0.2391, 0.3348, 0.933], ["Ca", 0.5994, 0.8245, 0.251], ["Al", 0.0082, 0.9819, 0.5069], ["Al", 0.113, 0.83, 0.8766], ["Ca", 0.6706, 0.3333, 0.3676], ["Ca", 0.7154, 0.4915, 0.6058], ["O", 0.6042, 0.1543, 0.0649], ["Al", 0.0919, 0.0231, 0.6947], ["Ca", 0.7151, 0.4467, 0.0786], ["Ca", 0.9503, 0.6997, 0.6337], ["O", 0.603, 0.1567, 0.5066], ["Ca", 0.5444, 0.0378, 0.6554], ["O", 0.4119, 0.1911, 0.6368], ["Ca", 0.523, 0.4232, 0.8197], ["O", 0.783, 0.7754, 0.2683], ["O", 0.2205, 0.5174, 0.9788], ["O", 0.9291, 0.2972, 0.6924], ["Ca", 0.3414, 0.7011, 0.2742], ["O", 0.7825, 0.7609, 0.6769], ["Ca", 0.4935, 0.5528, 0.4509], ["O", 0.7297, 0.034, 0.6939], ["Al", 0.041, 0.2326, 0.7544], ["O", 0.5413, 0.9215, 0.0781], ["Al", 0.2624, 0.1159, 0.0985], ["Ca", 0.1669, 0.1968, 0.4783], ["Ca", 0.8355, 0.5224, 0.3465], ["O", 0.6058, 0.3405, 0.6651], ["O", 0.9781, 0.9282, 0.6433], ["O", 0.0219, 0.7373, 0.8089], ["Ca", 0.9506, 0.3955, 0.1207], ["Al", 0.2961, 0.0241, 0.8691], ["O", 0.1819, 0.9469, 0.7918], ["O", 0.5652, 0.6256, 0.6761], ["O", 0.8175, 0.0023, 0.9709], ["O", 0.4935, 0.3527, 0.453], ["O", 0.1538, 0.9929, 0.5494], ["O", 0.9725, 0.1947, 0.1529], ["Al", 0.0614, 0.6412, 0.3368], ["Ca", 0.383, 0.4749, 0.1182], ["O", 0.0518, 0.5271, 0.2417], ["O", 0.2015, 0.6447, 0.3783], ["O", 0.1825, 0.075, 0.2191], ["Ca", 0.319, 0.9245, 0.6442], ["Ca", 0.8538, 0.3974, 0.8448], ["O", 0.5272, 0.0426, 0.28], ["Al", 0.7691, 0.6935, 0.1465], ["Ca", 0.0029, 0.6412, 0.09], ["Al", 0.2456, 0.4496, 0.636], ["O", 0.3061, 0.8691, 0.2168], ["O", 0.2942, 0.1677, 0.8562], ["O", 0.3408, 0.7514, 0.6586], ["O", 0.2263, 0.7566, 0.935], ["Ca", 0.125, 0.9073, 0.1609], ["O", 0.0255, 0.7582, 0.253], ["O", 0.1951, 0.2469, 0.0943], ["Al", 0.8959, 0.9022, 0.0444], ["Ca", 0.6262, 0.9658, 0.9158], ["O", 0.3636, 0.4711, 0.3031], ["Al", 0.6274, 0.0708, 0.385], ["Ca", 0.779, 0.1741, 0.1398], ["O", 0.7377, 0.1419, 0.3252], ["O", 0.1604, 0.1748, 0.6779], ["O", 0.6695, 0.521, 0.4289], ["Ca", 0.9855, 0.4374, 0.5758], ["O", 0.6276, 0.6719, 0.1305], ["O", 0.1369, 0.5455, 0.6672], ["O", 0.6413, 0.9271, 0.4207], ["O", 0.4864, 0.7452, 0.3914], ["O", 0.1778, 0.3761, 0.5303], ["O", 0.0859, 0.2801, 0.3265], ["O", 0.4199, 0.9618, 0.4967], ["O", 0.2952, 0.367, 0.7465], ["Al", 0.9088, 0.8465, 0.2886], ["Al", 0.638, 0.7538, 0.7075], ["Al", 0.5253, 0.052, 0.1371], ["Ca", 0.2128, 0.673, 0.5573], ["O", 0.9658, 0.12, 0.4964], ["O", 0.6404, 0.7903, 0.85], ["O", 0.5078, 0.3261, 0.2122], ["O", 0.3202, 0.2233, 0.3558], ["O", 0.0607, 0.3106, 0.8753], ["O", 0.9811, 0.6111, 0.4577], ["O", 0.4039, 0.1359, 0.1133], ["Al", 0.4176, 0.6361, 0.6978], ["Al", 0.4951, 0.2536, 0.0846], ["O", 0.7981, 0.3559, 0.2319], ["Ca", 0.0772, 0.5445, 0.8409], ["Al", 0.5197, 0.8573, 0.4808], ["Ca", 0.8031, 0.1975, 0.5987], ["Ca", 0.8237, 0.6549, 0.8632], ["Ca", 0.7716, 0.902, 0.5519], ["Ca", 0.3439, 0.0296, 0.336], ["Ca", 0.5622, 0.6619, 0.9592], ["O", 0.359, 0.5383, 0.5993], ["O", 0.8424, 0.7638, 0.0369]]}, "structure_after_r2scan": {"lattice_angstrom": [[12.017, -0.448, -0.0], [-0.448, 12.036, -0.005], [-0.0, -0.005, 11.853]], "sites_fractional": [["O", 0.8156, 0.5756, 0.1647], ["Al", 0.4188, 0.3346, 0.3369], ["O", 0.5802, 0.8455, 0.6117], ["O", 0.0251, 0.8898, 0.9778], ["Al", 0.5252, 0.2664, 0.5744], ["O", 0.4202, 0.981, 0.813], ["Al", 0.1032, 0.1901, 0.2056], ["Ca", 0.3656, 0.8543, 0.0452], ["O", 0.9271, 0.8793, 0.4282], ["Al", 0.2857, 0.6301, 0.9626], ["Ca", 0.1938, 0.4408, 0.3367], ["O", 0.3787, 0.6615, 0.0762], ["O", 0.4528, 0.373, 0.0012], ["Ca", 0.8566, 0.944, 0.7891], ["O", 0.919, 0.5134, 0.9622], ["O", 0.2543, 0.9965, 0.009], ["O", 0.9366, 0.9352, 0.1799], ["O", 0.8387, 0.2803, 0.9868], ["Ca", 0.9077, 0.233, 0.3477], ["Ca", 0.9696, 0.1492, 0.9694], ["O", 0.3842, 0.6074, 0.8514], ["O", 0.002, 0.0897, 0.7898], ["O", 0.835, 0.3563, 0.4778], ["O", 0.6596, 0.5314, 0.9154], ["O", 0.8828, 0.5315, 0.7077], ["Al", 0.307, 0.2213, 0.726], ["Ca", 0.2455, 0.349, 0.9388], ["Ca", 0.5968, 0.8391, 0.2483], ["Al", 0.007, 0.979, 0.5045], ["Al", 0.1102, 0.8285, 0.8775], ["Ca", 0.6719, 0.3299, 0.3574], ["Ca", 0.7302, 0.4752, 0.5946], ["O", 0.5987, 0.1726, 0.0657], ["Al", 0.0929, 0.0217, 0.695], ["Ca", 0.7494, 0.4368, 0.0537], ["Ca", 0.9428, 0.7091, 0.6293], ["O", 0.6064, 0.1614, 0.5106], ["Ca", 0.5462, 0.0337, 0.656], ["O", 0.4156, 0.1834, 0.6409], ["Ca", 0.5188, 0.4381, 0.8169], ["O", 0.7721, 0.7838, 0.2643], ["O", 0.1872, 0.5199, 0.9808], ["O", 0.9449, 0.2877, 0.6799], ["Ca", 0.342, 0.7039, 0.2712], ["O", 0.7779, 0.7612, 0.6843], ["Ca", 0.5037, 0.5551, 0.4587], ["O", 0.7335, 0.0319, 0.6891], ["Al", 0.0498, 0.2285, 0.7519], ["O", 0.5384, 0.9378, 0.0811], ["Al", 0.2586, 0.1152, 0.0949], ["Ca", 0.1677, 0.2017, 0.4743], ["Ca", 0.8451, 0.5117, 0.3368], ["O", 0.6065, 0.3456, 0.6739], ["O", 0.9755, 0.9259, 0.6433], ["O", 0.0212, 0.7329, 0.8035], ["Ca", 0.9765, 0.3773, 0.1095], ["Al", 0.2978, 0.0264, 0.8702], ["O", 0.1804, 0.9472, 0.7913], ["O", 0.553, 0.6316, 0.6996], ["O", 0.818, 0.9994, 0.9758], ["O", 0.5002, 0.3528, 0.4599], ["O", 0.152, 0.997, 0.546], ["O", 0.9675, 0.1828, 0.1561], ["Al", 0.0618, 0.6379, 0.3373], ["Ca", 0.4775, 0.5129, 0.1454], ["O", 0.0356, 0.5226, 0.2441], ["O", 0.2023, 0.6377, 0.3707], ["O", 0.1795, 0.07, 0.2188], ["Ca", 0.3107, 0.9231, 0.6426], ["Ca", 0.8733, 0.3737, 0.8317], ["O", 0.5191, 0.0538, 0.2839], ["Al", 0.7488, 0.6942, 0.1478], ["Ca", 0.9814, 0.6368, 0.0933], ["Al", 0.2513, 0.444, 0.6374], ["O", 0.3061, 0.8725, 0.2188], ["O", 0.298, 0.1699, 0.8633], ["O", 0.3311, 0.7517, 0.6604], ["O", 0.2138, 0.7564, 0.948], ["Ca", 0.1271, 0.898, 0.1549], ["O", 0.0193, 0.7509, 0.2564], ["O", 0.1826, 0.2338, 0.0826], ["Al", 0.8925, 0.8973, 0.0438], ["Ca", 0.628, 0.9827, 0.9195], ["O", 0.3815, 0.4756, 0.3075], ["Al", 0.6229, 0.0763, 0.3875], ["Ca", 0.7775, 0.1726, 0.1337], ["O", 0.7361, 0.1459, 0.3239], ["O", 0.1671, 0.1743, 0.6781], ["O", 0.6785, 0.5196, 0.4233], ["Ca", 0.9956, 0.4388, 0.5725], ["O", 0.6042, 0.6761, 0.1356], ["O", 0.1444, 0.5282, 0.6775], ["O", 0.637, 0.9348, 0.419], ["O", 0.4877, 0.7435, 0.3896], ["O", 0.1828, 0.3816, 0.5209], ["O", 0.0919, 0.2799, 0.3171], ["O", 0.4211, 0.9565, 0.4987], ["O", 0.3097, 0.3652, 0.7444], ["Al", 0.9082, 0.8397, 0.288], ["Al", 0.6336, 0.7602, 0.7137], ["Al", 0.5175, 0.0666, 0.1396], ["Ca", 0.2089, 0.6569, 0.555], ["O", 0.9634, 0.1124, 0.4868], ["O", 0.6335, 0.8128, 0.8514], ["O", 0.5197, 0.3321, 0.2216], ["O", 0.3208, 0.2247, 0.3573], ["O", 0.0633, 0.3091, 0.8735], ["O", 0.992, 0.6119, 0.467], ["O", 0.399, 0.1462, 0.1169], ["Al", 0.4053, 0.6425, 0.7064], ["Al", 0.4923, 0.2678, 0.0889], ["O", 0.8123, 0.3517, 0.2202], ["Ca", 0.0663, 0.5516, 0.8396], ["Al", 0.5161, 0.8563, 0.4803], ["Ca", 0.812, 0.1866, 0.5874], ["Ca", 0.8166, 0.6411, 0.859], ["Ca", 0.7671, 0.899, 0.5461], ["Ca", 0.3377, 0.0303, 0.3418], ["Ca", 0.5527, 0.675, 0.9515], ["O", 0.3601, 0.5436, 0.5991], ["O", 0.8289, 0.7592, 0.0333]]}, "run_times": ["r²SCAN and HSE06 on the channel's crystal in our DFT code (8 atoms): 8 s on 16 vCPUs (Intel Xeon).", "melt and quench of the insulator on the channel with PET-MAD, 10 runs (290 atoms): 707 to 3,096 s each on 16 vCPUs (AMD EPYC, Intel Xeon).", "r²SCAN relaxation of the stack in our DFT code, 10 runs (386 atoms): 170 to 411 s each on 16 vCPUs (AMD EPYC, Intel Xeon).", "melt, quench and vibrations of the glass with PET-MAD, on its energy's gradient, 6 runs (121 atoms): 2,101 to 5,324 s each on 4 vCPUs (AMD EPYC, Intel Xeon).", "r²SCAN relaxation of the glass in our DFT code, 6 runs (121 atoms): 118 to 195 s each on 16 vCPUs (AMD EPYC, Intel Xeon).", "levels of the glass in our DFT code, once with HSE06 and twice with dielectric-dependent PBE0, 6 runs (121 atoms): 244 to 466 s each on 16 vCPUs (AMD EPYC, Intel Xeon)."]}